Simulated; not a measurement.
{"formula": "Al4B6O15", "space_group": "R3", "property": "electric field gradients and quadrupole couplings", "method": {"name": "r²SCAN", "program": "dft", "known_error": "In our tests on 74 crystals, 83 quadrupole couplings of various elements lay typically 10% from the measured ones, and within 25% four times in five, though small ones can be far off."}, "notes": ["The gradients are for atoms at rest. Vzz is the tensor's principal value of largest size. A coupling is the size of eQVzz/h, for the isotope's tabulated quadrupole moment Q (Stone, IAEA, INDC(NDS)-0833, 2021). A site's number counts its element's sites in the structure's order.", "The remaining notes are on the crystal's structure and ground state.", "The gap in r²SCAN is typically 20 to 30% too narrow, by our tests."], "caution": "Some of these results are doubtful; see the notes after them.", "structure": {"cell": {"a": 11.439, "c": 6.48}, "sites": [["Al", "3a", 0, 0, 0], ["Al", "9b", 0.0242, 0.7674, 0.0578], ["B", "9b", 0.185, 0.0421, 0.3135], ["B", "9b", 0.1968, 0.1355, 0.6579], ["O", "9b", 0.0578, 0.155, 0.1804], ["O", "9b", 0.0702, 0.6844, 0.2594], ["O", "9b", 0.1549, 0.1176, 0.8593], ["O", "9b", 0.1622, 0.0274, 0.5254], ["O", "9b", 0.1748, 0.798, 0.8999]], "relaxed_in": "r²SCAN", "starting_structure": "a calculated one from the Materials Project"}, "values": {"sites": {"Al1": {"Vzz_1e21_V_per_m2": 0.3, "asymmetry": 0.0, "Vzz_axis": "along c", "isotope": "27Al", "quadrupole_coupling_size_MHz": 1.08, "highest_NQR_line_MHz": 0.324}, "Al2": {"Vzz_1e21_V_per_m2": -1.14, "asymmetry": 1.0, "isotope": "27Al", "quadrupole_coupling_size_MHz": 4.02, "highest_NQR_line_MHz": 1.06}, "B1": {"Vzz_1e21_V_per_m2": 2.86, "asymmetry": 0.08, "isotope": "11B", "quadrupole_coupling_size_MHz": 2.8, "highest_NQR_line_MHz": 1.4}, "B2": {"Vzz_1e21_V_per_m2": 2.58, "asymmetry": 0.08, "isotope": "11B", "quadrupole_coupling_size_MHz": 2.53, "highest_NQR_line_MHz": 1.27}, "O1": {"Vzz_1e21_V_per_m2": -9.27, "asymmetry": 0.71, "isotope": "17O", "quadrupole_coupling_size_MHz": 5.74, "highest_NQR_line_MHz": 1.59}, "O2": {"Vzz_1e21_V_per_m2": 7.03, "asymmetry": 0.83, "isotope": "17O", "quadrupole_coupling_size_MHz": 4.35, "highest_NQR_line_MHz": 1.18}, "O3": {"Vzz_1e21_V_per_m2": 7.21, "asymmetry": 0.72, "isotope": "17O", "quadrupole_coupling_size_MHz": 4.46, "highest_NQR_line_MHz": 1.24}, "O4": {"Vzz_1e21_V_per_m2": 9.4, "asymmetry": 0.51, "isotope": "17O", "quadrupole_coupling_size_MHz": 5.82, "highest_NQR_line_MHz": 1.67}, "O5": {"Vzz_1e21_V_per_m2": -6.65, "asymmetry": 0.99, "isotope": "17O", "quadrupole_coupling_size_MHz": 4.12, "highest_NQR_line_MHz": 1.09}}}, "ground_state": {"method": "r²SCAN", "program": "dft", "energy_above_hull_meV_per_atom": 0, "magnetic_order": "none"}, "notes_on_the_results": {"notes": ["By Löwdin's projections, Al1's p orbital along the axis of Vzz holds 0.38 electrons, and the two across it 0.40 each on average; Al2's p orbital along the axis of Vzz holds 0.40 electrons, and the two across it 0.39 each on average. These counts move charge from anions to cations, so they compare only between sites with like neighbours, and to about 0.03 electron. So small an imbalance says little about the gradient.", "Where the asymmetry is near 1, Vzz's sign and axis say little."]}, "run_times": {"this_property": ["r²SCAN single point with electric field gradients (25 atoms, 175 k-points): 5 s on 16 vCPUs (AMD EPYC).", "r²SCAN single point (25 atoms, 175 k-points): 10 s on 16 vCPUs (AMD EPYC).", "Together these used 4.0 vCPU-minutes."]}}